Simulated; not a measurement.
{"formula": "Rb3Ag2CaF9", "space_group": "P-3m1", "property": "refractive index and optical absorption", "method": {"name": "r²SCAN by independent particles, moved to HSE06's gap, without excitons, local fields, phonons or spin–orbit coupling", "program": "dft", "known_error": "We have no test on magnets, and in our tests on 54 other crystals with direct gaps over 1.2 eV, it missed the refractive index measured below the gap by 3% on average."}, "notes": ["The onsets share the error of HSE06's gap. We have no test on such magnets, and in our tests on 44 magnetic insulators of 3d metals HSE06 missed the measured gap by 0.7 eV on average.", "The remaining notes are on the crystal's structure and ground state.", "r²SCAN can choose the wrong magnetic order, or give one to a crystal that really has none."], "caution": "Some of these results are doubtful; see the notes after them.", "structure": {"cell": {"a": 6.211, "c": 7.607}, "sites": [["Rb", "1a", 0, 0, 0], ["Rb", "2d", "1/3", "2/3", 0.331], ["Ag", "2d", "1/3", "2/3", 0.8375], ["Ca", "1b", 0, 0, 0.5], ["F", "3e", 0.5, 0, 0], ["F", "6i", 0.1665, 0.8335, 0.67]], "relaxed_in": "r²SCAN", "starting_structure": "a calculated one from the Alexandria database"}, "values": {"refractive_index_at_long_wavelengths": 2.79, "electronic_permittivity": 7.97, "refractive_index_at_589_nm": 0.85, "refractive_index_at_589_nm_by_polarisation": {"across c": 0.65, "along c": 1.87}, "birefringence_at_long_wavelengths": 0.897, "birefringence_at_589_nm": 2.232, "abbe_number": null, "onset_of_direct_absorption_at_1_per_μm_eV": 0.76, "onset_above_band_gap_eV": 0.0, "onset_of_direct_absorption_at_10_per_μm_eV": 0.97, "direct_absorption_at_589_nm_per_μm": null, "efficiency_of_an_ideal_solar_cell_0.5_μm_thick_by_direct_absorption_percent": 23.1}, "ground_state": {"method": "r²SCAN", "program": "dft", "energy_above_hull_meV_per_atom": 27, "magnetic_order": "antiferromagnetic"}, "notes_on_the_results": {"notes": ["Every transition is moved up by 0.43 eV, which makes the least direct gap 0.76 eV, as in HSE06. That is also its band gap.", "The transition across r²SCAN's least direct gap is weak: its Kane energy 2|p|²/m is 0.13 eV, as a mean over polarisations (0.18 across c and 0.01 along c). No transition at that point up to 3.0 eV higher has a mean Kane energy of 1 eV.", "Some polarisation reaches 1 per μm at 0.76 eV, and at 0.93 eV all of them do, a spread of 0.18 eV.", "Up to 8 eV, the mean ε₂, smoothed by 0.1 eV, has peaks of 15 at 1.1 eV, 8.0 at 1.6 eV, 0.16 at 3.9 eV and 0.85 at 4.9 eV.", "Light of 589 nm lies above the direct gap, so the index there is the real part of a complex one, which we haven't tested and which can change fast with the wavelength. The mean index doesn't rise from 656 nm to 486, where it is 0.63 and 0.10, so it has no Abbe number.", "The mean indices, the absorption, its onsets and the efficiency are from n and k averaged over the three principal polarisations, whose permittivities are the eigenvalues of the complex tensor. The electronic permittivity is the mean of those eigenvalues in the static limit, and so needn't be the mean index squared. At 589 nm the three polarisations have indices of 0.04, 0.15 and 2.34, and coefficients 4πk/λ of 32, 23 and 40 per μm. The principal polarisations aren't all linear here, so their indices differ from those of linear ones, which give the birefringence. The calculated state has less symmetry than the space group, so the principal polarisations aren't those that the space group singles out, and this spectrum is that of one domain. A figure across c is from ε averaged over that plane. The onsets that are given for single polarisations are for linear ones, which needn't be these. Where the polarisations differ much, a real film or powder can be far from their mean, depending on its grains' size and orientation. For the first polarisation, ε₁ is negative, and a flat face would reflect 95% of the light, so the coefficient says how fast light dies away inside the crystal, and not how much of a beam is absorbed. For the second polarisation, ε₁ is negative, and a flat face would reflect 75% of the light, so the coefficient says how fast light dies away inside the crystal, and not how much of a beam is absorbed. No mean absorption is given at that wavelength, since at least one polarisation both absorbs and has a negative ε₁, with a reflectance of over 90%, so its coefficient is no fair measure of its absorption. Strong transitions at lower photon energies push at least one polarisation's ε₁ near or below zero there. Local fields and those transitions' lifetimes would move and weaken that resonance, so the values at this wavelength are only rough.", "Sunlight (AM1.5G) offers 57.2 mA/cm² above the band gap of 0.76 eV, of which a film 500 nm thick on a mirror, with no reflection at its front, absorbs 52.7. With only the radiative loss of a perfect absorber with that gap, a film's efficiency would be 23.1%. That is as uncertain as the absorption near the edge.", "At photon energies where a polarisation has a negative ε₁ and an ε₂ under 0.05, it reflects light and hardly absorbs it, so its k counts as zero in the absorption, the onsets and the efficiency.", "The shift exceeds the gap that it corrects, so the strength of the absorption near the edge is uncertain. Where that absorption is strong, the index is uncertain too, even at long wavelengths. In a magnet one shift for all transitions is crude, and those within an ion's own shell, which colour many such crystals, are missing. Its magnetic order, with its orbitals, has less symmetry than the given structure, and so adds to any difference between polarisations. Domains, or warmth, would average that part out.", "The order of its spins splits polarisations that the given structure makes alike, so the spread of the onsets is unsure, and the birefringence may owe something to that order.", "The remaining notes are on the crystal's structure and ground state.", "In its magnetic order, a distortion strains the crystal by up to 1.0% and shifts atoms by up to 0.03 Å, which is averaged out in the structure that is given.", "Without a U, the gap in r²SCAN of a compound with moments on an open d shell can be several times too narrow."]}, "run_times": {"this_property": ["HSE06 single point with band energies (30 atoms, 18 k-points, bands at 9 k-points, spin-polarised): 3.6 min on 16 vCPUs (Intel Xeon).", "HSE06 single point with band energies (30 atoms, 18 k-points, bands at 9 k-points, spin-polarised): 1.7 min on 32 vCPUs (Intel Xeon).", "PBEsol+U single point, 2 runs (30 atoms, 8 k-points, spin-polarised): 15 to 18 s each on 4 vCPUs (Intel Xeon).", "PBEsol+U search for the lowest filling of the orbitals (30 atoms, 8 k-points, spin-polarised, light settings): 3.9 min on 4 vCPUs (Intel Xeon).", "r²SCAN single point with independent-particle optics (30 atoms, 224 k-points, 250 bands, k·p interpolation between the k-points, spin-polarised): 11 min on 16 vCPUs (Intel Xeon).", "r²SCAN single point with independent-particle optics (30 atoms, 224 k-points, 1 k-point for the optics, 46 empty bands, spin-polarised): 2.6 min on 16 vCPUs (Intel Xeon).", "Together these used 5.8 vCPU-hours."]}}